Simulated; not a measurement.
{"material": "amorphous Zr₇₂Hf₁₆Si₁₂ oxide", "family": "amorphous high-κ oxides", "design": {"base": "Zr", "second": "Si", "second_percent": 12, "third": "Hf", "third_percent": 16, "fourth": null, "fourth_percent": 0, "nitrogen": 0}, "nominal_atomic_percent": {"Hf": 5.33, "O": 66.67, "Si": 4.0, "Zr": 24.0}, "method": "The learned potential PET-MAD-S 1.6 cooled 6 melts of about 100 atoms (starting temperature 3400 to 4100 K) at 75 to 91 K/ps, with its pressure corrected to DFT's, to 45% of their starting temperature, and then to 300 K in a few ps. r²SCAN+rVV10 then relaxed each glass's atoms and volume at 0 K. Springs kept the hot anions from pairing. So fast a quench leaves more disorder than a real glass has, and the composition may really crystallise or unmix. VASP then calculated the cells in r²SCAN+rVV10 at one k-point, without spin. A cell counts as relaxed if no force is over 0.15 eV/Å. A learned potential proposes how the ions follow a strain or a field, and directions in which it slides are pinned. That can leave one cell's modulus a fifth too high. The moduli are Voigt's averages, an upper bound. Neighbours are counted within 1.32 times the cation's usual distance to its three nearest anions, and their means are over the cations. The mean bond length averages each kind of bond's median. The formation energy is from the elements' crystals and molecules, whose runs had their own cutoff and k-meshes, with no correction. The electrons' responses are plain r²SCAN's. The spectrum is of independent electrons on a finer mesh, with the empty bands raised by HSE06's shift. Tauc's line is fitted where α is 30,000 to 200,000 per cm, and no gap is given where it ends well below the cells' lowest transitions. The index is at 633 nm, from ε∞ in a finite field, with that spectrum's dispersion.", "check_against_measurements": {"summary": "Against measurements on dense films and bulk glasses of oxides and oxynitrides, this method's mean error, and its root-mean-square error in a change, were: density 1% low and 5% (45 cases); Young's modulus 18% low and 21% (29 cases); index 1% high and 3% (34 cases); dielectric constant κ 3% low and 37% (76 cases); Tauc gap 13% low and 23% (31 cases, and 1 with no value). Over amorphous materials of all sorts, they were 1% high and 2% for 50 bond lengths, and 1% high and 13% for 53 coordination numbers. No formation energy or thermal conductivity was compared.", "properties": {"density": {"bar": "met", "least_change_taken_as_resolved": "12%"}, "Young's modulus": {"bar": "missed, with an error in a change of 21% (23% among films), against a bar of 11% and 64% for predicting no change", "least_change_taken_as_resolved": "26%"}, "refractive index": {"bar": "missed, with an error in a change of 4.1% among films, against a bar of 3.5% and 19% for predicting no change", "least_change_taken_as_resolved": "7%"}, "dielectric constant κ": {"bar": "missed, with an error in a change of 37% (45% among films), against a bar of 15% and 90% for predicting no change", "least_change_taken_as_resolved": "57%"}, "Tauc gap": {"bar": "missed, with an error in a change of 23%, against a bar of 9% and 39% for predicting no change", "least_change_taken_as_resolved": "26%"}, "mean bond length": {"bar": "missed, with an error in a change of 2.7% among films, against a bar of 2% and 22% for predicting no change", "least_change_taken_as_resolved": "4%"}, "mean coordination number": {"bar": "missed, with an error in a change of 13% (15% among films), against a bar of 10% and 69% for predicting no change", "least_change_taken_as_resolved": "17%"}}}, "known_limit": "In the comparison with measurements, five of nine films with much La or Zr had a calculated κ of 1.6 to 1.8 times the measured one, though two of LaLuO₃ had a third too little. So a rise in κ that comes from adding either may not be real.", "density_g_per_cm3": {"mean": 5.788, "standard_error": 0.045, "cells": 6}, "youngs_modulus_gpa": {"mean": 137.46, "standard_error": 2.68, "cells": 6}, "refractive_index": {"mean": 2.109, "standard_error": 0.007, "cells": 4}, "static_dielectric_constant": {"mean": 20.127, "standard_error": 0.601, "cells": 4}, "tauc_gap_ev": {"mean": 5.172, "standard_error": 0.051, "cells": 4}, "mean_coordination": {"mean": 6.23, "standard_error": 0.038, "cells": 6}, "mean_bond_length_angstrom": {"mean": 2.093, "standard_error": 0.006, "cells": 6}, "formation_energy_ev_per_atom": {"mean": -3.585, "standard_error": 0.006, "cells": 6}, "reuss_lower_bound_on_youngs_modulus_gpa": 124.285, "neighbours": {"Hf": {"O": {"number": 6.469, "median_distance_angstrom": 2.11}}, "O": {"Hf": {"number": 0.518, "median_distance_angstrom": 2.11}, "Si": {"number": 0.24, "median_distance_angstrom": 1.628}, "Zr": {"number": 2.358, "median_distance_angstrom": 2.136}}, "Si": {"O": {"number": 4.0, "median_distance_angstrom": 1.628}}, "Zr": {"O": {"number": 6.549, "median_distance_angstrom": 2.136}}}, "spectrum": {"note": "Near and below the gap it includes the defect states that so fast a quench leaves.", "photon_energy_ev": [4.2, 4.7, 5.2, 5.7, 6.2, 6.7, 7.2, 7.7, 8.2], "epsilon_2": [0.0, 0.0, 0.04, 0.441, 1.511, 3.121, 4.427, 5.097, 5.35]}, "notes_on_the_results": {"remarks": ["HSE06's highest filled and lowest empty levels at Γ, which may be a defect's, lie 5.26, 5.16, 5.24, 4.83 eV apart in the cells. It puts the six levels on each side of the gap 1.15 eV further apart, on average, than r²SCAN does.", "Tauc's line is fitted to the cells' mean r²SCAN spectrum of independent electrons, raised by that much, where α is 30,000 to 200,000 cm⁻¹. α first reaches 10,000 cm⁻¹ at 5.40 eV and 100,000 cm⁻¹ at 5.95 eV.", "The cells' own indices are 2.089, 2.119, 2.109, 2.120, and those cells' mean density is 5.801 g/cm³."]}, "run_times": ["melt and quench on the learned potential PET-MAD-S 1.6 (with VASP's single points, to correct its pressure), 6 runs (99 to 102 atoms): 5,384 to 5,992 s each on 4 vCPUs (AMD EPYC).", "r²SCAN+rVV10 relaxation in VASP, 6 runs (99 to 102 atoms): 344 to 964 s each on 16 vCPUs (AMD EPYC, Intel Xeon).", "r²SCAN response to a field in VASP, 4 runs (99 to 102 atoms): 874 to 1,886 s each on 16 vCPUs (AMD EPYC, Intel Xeon).", "r²SCAN+rVV10 force constants in VASP, 4 runs (99 to 102 atoms): 529 to 761 s each on 16 vCPUs (AMD EPYC, Intel Xeon).", "r²SCAN+rVV10 elastic constants in VASP, 6 runs (99 to 102 atoms): 778 to 1,327 s each on 16 vCPUs (AMD EPYC).", "HSE06 levels in VASP, 4 runs (99 to 102 atoms): 212 to 363 s each on 16 vCPUs (AMD EPYC).", "r²SCAN optical spectrum in VASP, 4 runs (99 to 102 atoms): 678 to 920 s each on 16 vCPUs (AMD EPYC, Intel Xeon)."]}